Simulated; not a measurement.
{"formula": "Sn3SeS2", "space_group": "C2/c", "property": "relaxed structure and formation energy", "method": {"name": "r²SCAN+rVV10", "program": "our DFT code"}, "notes": ["A learned potential took the relaxation's first steps, and DFT finished it. No distortion of lower symmetry was looked for, except any that an order of spins or orbitals brings, so the crystal may be unstable against one.", "The values with spin–orbit coupling rest on a further run, with no atom moved. All the others leave it out. In our tests on six compounds, our DFT code and VASP differed by 0.01 eV per atom on average in the coupling's effect on the formation energy.", "The hull is built from a list of measured and predicted phases of these elements, in the same method. Most of those were relaxed by a learned potential and then loosely by DFT, which in a few left the potential's cell as it was.", "A label such as Sn1 counts that element's sites, in the structure's order.", "The formation energy is relative to grey Sn, trigonal Se and orthorhombic S₈.", "Its two gaps alone don't show whether spin–orbit coupling has inverted the bands."], "caution": "Some of these results are doubtful; see the notes after them.", "structure": {"cell": {"a": 7.134, "b": 12.463, "c": 7.166, "beta": 109.67}, "sites": [["Sn", "4c", 0.25, 0.25, 0], ["Sn", "8f", 0.2418, 0.0867, 0.5052], ["Se", "4e", 0, 0.5796, 0.25], ["S", "4e", 0, 0.2571, 0.25], ["S", "4e", 0, 0.9134, 0.25]], "relaxed_in": "r²SCAN+rVV10", "before_relaxation": {"source": "a calculated one from the Alexandria database", "space_group": "C2/c", "cell": {"a": 7.223, "b": 12.594, "c": 7.244, "beta": 109.58}, "sites": [["Sn", "4c", 0.25, 0.25, 0], ["Sn", "8f", 0.2416, 0.0869, 0.5049], ["Se", "4e", 0, 0.5799, 0.25], ["S", "4e", 0, 0.2562, 0.25], ["S", "4e", 0, 0.9138, 0.25]]}}, "values": {"formation_energy_eV_per_atom": -0.428, "energy_above_hull_meV_per_atom": 80, "cohesive_energy_eV_per_atom": 3.64, "band_gap_eV": 0.0, "states_at_fermi_level_per_eV_per_atom": 0.002, "unenhanced_sommerfeld_coefficient_mJ_per_K2_per_mol_of_atoms": 0.005, "density_g_per_cm3": 5.53, "volume_Å3_per_atom": 25.0, "magnetic_order": "none", "formation_energy_with_spin_orbit_eV_per_atom": -0.417, "band_gap_with_spin_orbit_eV": 0.11, "dimensions_of_bonding": 3, "is_polar": false, "nearest_neighbours_Å": {"Sn–S": 2.84, "Sn–Se": 2.93}, "neighbours": {"Sn1": "4 S (2 at 2.90 and 2 at 2.92 Å) and 2 Se at 2.96 Å [SnS₄Se₂ octahedron]", "Sn2": "4 S (2 at 2.84, 1 at 2.95 and 1 at 2.98 Å) and 2 Se at 2.93 and 3.00 Å [SnS₄Se₂ octahedron]", "Se": "6 Sn (2 at 2.93, 2 at 2.96 and 2 at 3.00 Å)", "S1": "6 Sn (2 at 2.84, 2 at 2.92 and 2 at 2.95 Å)", "S2": "6 Sn (2 at 2.84, 2 at 2.90 and 2 at 2.98 Å)"}, "lowest_mixture_of_other_formulas": [{"formula": "SnS", "space_group": "Pnma", "share_of_atoms": 0.667, "formation_energy_eV_per_atom": -0.522, "structure_is_from": "the Materials Project"}, {"formula": "SnSe", "space_group": "Pnma", "share_of_atoms": 0.333, "formation_energy_eV_per_atom": -0.478, "structure_is_from": "the Materials Project"}], "energy_above_that_mixture_meV_per_atom": 80}, "notes_on_the_results": {"notes": ["The states at the Fermi level are averaged over about 0.1 eV. The mesh of k-points doesn't resolve so few, so they and the Sommerfeld coefficient are only rough.", "Through its 2 Se and 4 S, each Sn shares edges with 12 Sn, and corners with 6 Sn (Sn–S/Se–Sn 176 to 180°).", "Another structure of this formula, one from OQMD in space group P-3m1, lies 3 meV per atom below the crystal, which counts as a tie, and has nearly the same volume.", "No moments survive from a start with parallel spins.", "Any gap is under 0.05 eV, as the valence and conduction bands touch or nearly do.", "Its bands, in r²SCAN+rVV10, touch or overlap only slightly, and that functional can close a real gap."], "on_the_method": {"known_error": "On compounds with a large volume per atom in our tests, it missed measured formation enthalpies by 0.06 eV per atom and volumes by 1.7% on average. Its competing phases and elements may have used any of our builds. Put on one zero, their energies agreed within 0.13 meV per atom in nine of ten, but about one magnetic run in fifty ended in another state."}}, "run_times": {"relaxation_and_ground_state": ["The learned potential PET-MAD, first guess at the structure, which DFT may not use (12 atoms): 15 s on 4 vCPUs (AMD EPYC).", "Our DFT code, r²SCAN+rVV10 single point (12 atoms, 36 k-points, spin-polarised): 17 s on 4 vCPUs (AMD EPYC).", "Our DFT code, r²SCAN+rVV10 single point (12 atoms, 135 k-points): 9 s on 16 vCPUs (AMD EPYC).", "Our DFT code, r²SCAN+rVV10 relaxation (12 atoms, 4×4×4 k-mesh, 8 steps): 15 s on 16 vCPUs (AMD EPYC).", "Our DFT code, r²SCAN+rVV10 single point with band energies, 4 runs (12 atoms, 100 k-points): from 8 s (bands at 13 k-points) to 16 s (bands at 151 k-points) on 16 vCPUs (AMD EPYC), summing to 44 s.", "Our DFT code, r²SCAN+rVV10 single point with density of states (12 atoms, 4×4×4 k-mesh, 8×8×8 k-mesh for the density of states): 11 s on 16 vCPUs (AMD EPYC).", "Our DFT code, r²SCAN+rVV10+SOC single point with density of states (12 atoms, 4×4×4 k-mesh, 8×8×8 k-mesh for the density of states): 37 s on 16 vCPUs (AMD EPYC).", "Our DFT code, r²SCAN+rVV10+SOC single point with band energies, 2 runs (12 atoms, 4×4×4 k-mesh): 9 s (bands at 11 k-points) and 46 s (with a search for the band edges over many further k-points) on 16 vCPUs (AMD EPYC).", "Together these used 48 vCPU-minutes."]}}